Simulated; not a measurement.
{"formula": "CuCrZrS4", "space_group": "P2/m", "property": "refractive index and optical absorption", "method": {"name": "r²SCAN by independent particles, moved to HSE06's gap, without excitons, local fields, phonons or spin–orbit coupling", "program": "dft", "known_error": "We have no test on magnets, and in our tests on 54 other crystals with direct gaps over 1.2 eV, it missed the refractive index measured below the gap by 3% on average."}, "notes": ["HSE06 can open a false gap in a magnetic chalcogenide, pnictide or intermetallic compound of V, Cr, Fe, Co or Ni that is really a metal, or make a real gap far too wide: in one of our tests three times the measured one.", "The onsets share the error of HSE06's gap. In our tests on 44 magnetic insulators of 3d metals, HSE06 missed the measured gap, mostly an edge of absorption, by 0.7 eV on average, and was usually too wide.", "The remaining notes are on the crystal's structure and ground state.", "r²SCAN can choose the wrong magnetic order, or give one to a crystal that really has none."], "caution": "Some of these results are doubtful; see the notes after them.", "values": {"refractive_index_at_long_wavelengths": 3.59, "electronic_permittivity": 12.9, "refractive_index_at_589_nm": 3.95, "refractive_index_at_589_nm_by_polarisation": {"at 33° from a": 3.45, "at 31° from c": 3.87, "along b": 4.46}, "birefringence_at_long_wavelengths": 0.773, "birefringence_at_589_nm": 1.008, "abbe_number": null, "onset_of_direct_absorption_at_1_per_μm_eV": 0.77, "onset_above_band_gap_eV": 0.0, "onset_of_direct_absorption_at_10_per_μm_eV": 1.53, "direct_absorption_at_589_nm_per_μm": 27, "efficiency_of_an_ideal_solar_cell_0.5_μm_thick_by_direct_absorption_percent": 24.9}, "structure": {"cell": {"a": 5.878, "b": 3.573, "c": 6.109, "beta": 92.11}, "sites": [["Cu", "1a", 0, 0, 0], ["Cr", "1d", 0.5, 0, 0], ["Zr", "1h", 0.5, 0.5, 0.5], ["S", "2m", 0.2521, 0, 0.3124], ["S", "2n", 0.2595, 0.5, 0.8408]], "relaxed_in": "r²SCAN", "starting_structure": "a calculated one from the Materials Project"}, "ground_state": {"method": "r²SCAN", "program": "dft", "energy_above_hull_meV_per_atom": 75, "magnetic_order": "antiferromagnetic"}, "notes_on_the_results": {"notes": ["Every transition is moved up by 0.51 eV, which makes the least direct gap 0.76 eV, as in HSE06. That is also its band gap.", "The transition across r²SCAN's least direct gap is weak: its Kane energy 2|p|²/m is 0.91 eV, as a mean over polarisations. The first transition at that point whose mean Kane energy is 1 eV or more lies 1.21 eV higher.", "Some polarisation reaches 1 per μm at 0.76 eV, and at 1.43 eV all of them do, a spread of 0.67 eV. The first polarisation lies at 44° from c and the last at 43° from c, 87° apart.", "Up to 8 eV, the mean ε₂, smoothed by 0.1 eV, has peaks of 11 at 2.4 eV and 8.0 at 5.8 eV.", "Light of 589 nm lies above the direct gap, so the index there is the real part of a complex one, which we haven't tested and which can change fast with the wavelength. The mean index doesn't rise from 656 nm to 486, where it is 3.86 and 3.31, so it has no Abbe number.", "Sunlight (AM1.5G) offers 56.9 mA/cm² above the band gap of 0.76 eV, of which a film 500 nm thick on a mirror, with no reflection at its front, absorbs 56.1. With only the radiative loss of a perfect absorber with that gap, a film's efficiency would be 24.9%. That is as uncertain as the absorption near the edge.", "The shift exceeds the gap that it corrects, so the strength of the absorption near the edge is uncertain. Where that absorption is strong, the index is uncertain too, even at long wavelengths. In a magnet one shift for all transitions is crude, and those within an ion's own shell, which colour many such crystals, are missing.", "The remaining notes are on the crystal's structure and ground state.", "The crystal lies 75 meV per atom above another structure of this formula, one from the Materials Project in space group Imma.", "Calculated moments can open a gap as narrow as this crystal's in one that is really a metal, as r²SCAN's do in TaSe₂, though a real gap may also be wider."]}, "run_times": {"this_property": ["HSE06 single point with band energies, 2 runs (14 atoms, 36 k-points, spin-polarised): 42 s (bands at 5 k-points) and 69 s (bands at 4 k-points) on 16 vCPUs.", "PBEsol+U single point (14 atoms, 12 k-points, spin-polarised): 7 s on 4 vCPUs (AMD EPYC).", "HSE06 single point (14 atoms, 36 k-points, spin-polarised): 30 s on 16 vCPUs (AMD EPYC).", "r²SCAN single point with independent-particle optics (14 atoms, 336 k-points, 84-point k-mesh for the optics, 140 bands, k·p interpolation between the k-points, spin-polarised): 61 s on 16 vCPUs (AMD EPYC).", "r²SCAN single point with independent-particle optics (14 atoms, 336 k-points, 1 k-point for the optics, 38 empty bands, spin-polarised): 43 s on 16 vCPUs (AMD EPYC).", "Together these used 66 vCPU-minutes."]}}